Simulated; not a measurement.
{"formula": "Y3Pd7", "space_group": "C2/m", "property": "Bader charges", "method": {"name": "r²SCAN, with Bader's analysis of the density", "program": "our DFT code", "known_error": "In our tests on over 100 crystals, our DFT code's and VASP's mean charges of an element differed by 0.01 e in the median, and by about 0.3 e at most, in perchlorates, where our DFT code's match a calculation with all the electrons."}, "notes": ["Sites are numbered by element in the order of the structure's list, and are given only where an element's atoms differ by 0.05 e or more.", "A Bader charge is not an oxidation state: in a salt it's usually smaller, and in an alloy it also counts how the atoms share the space.", "Our own script averages the atoms' charges, and gives any maximum of the density on a bond between two like atoms of a non-metal or metalloid to those atoms.", "Electrons between the atoms, as in an electride, count as an atom's unless the density has a maximum there."], "values": {"mean_charges_e": {"Y": 1.7, "Pd": -0.73}, "charges_of_unlike_sites_e": {"Y1": 1.75, "Y2": 1.68, "Pd1": -0.63, "Pd2": -0.86, "Pd3": -0.75, "Pd4": -0.63}, "mean_basin_volumes_Å3": {"Y": 13.7, "Pd": 19.9}}, "structure": {"cell": {"a": 15.33, "b": 4.178, "c": 5.811, "beta": 104.52}, "sites": [["Y", "2a", 0, 0, 0], ["Y", "4i", 0.1879, 0, 0.6346], ["Pd", "2c", 0, 0, 0.5], ["Pd", "4i", 0.1983, 0, 0.1264], ["Pd", "4i", 0.4001, 0, 0.6823], ["Pd", "4i", 0.4021, 0, 0.1849]], "relaxed_in": "r²SCAN", "starting_structure": "a calculated one from the Alexandria database"}, "ground_state": {"method": "r²SCAN", "program": "our DFT code", "energy_above_hull_meV_per_atom": 27, "magnetic_order": "none"}, "run_times": {"this_property": ["Our DFT code, r²SCAN single point with Bader charges (10 atoms, 576 k-points): 15 s on 16 vCPUs (AMD EPYC)."]}}